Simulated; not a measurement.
{"formula": "CsTl2AlF6", "space_group": "R-3m", "property": "band gap", "method": {"name": "HSE06, without phonons or spin–orbit coupling, but for the values that name the coupling", "program": "dft", "known_error": "In our tests on ten halides of Tl or Pb, HSE06 without spin–orbit coupling missed the measured gap by 0.3 eV on average, either way."}, "notes": ["The change that spin–orbit coupling makes to the gap is from HSE06 made self-consistent with it.", "In our tests on five halides of Tl or Pb, HSE06's gap with the coupling was 0.4 to 1.0 eV narrower than the measured one.", "Coordinates of k are in the reciprocal axes of the conventional cell."], "structure": {"cell": {"a": 5.908, "c": 19.863}, "sites": [["Cs", "3a", 0, 0, 0], ["Tl", "6c", 0, 0, 0.2128], ["Al", "3b", 0, 0, 0.5], ["F", "18h", 0.1471, 0.8529, 0.5516]], "relaxed_in": "r²SCAN", "starting_structure": "a calculated one from the Open Quantum Materials Database"}, "values": {"band_gap_eV": 5.75, "gap_type": "direct", "valence_top_at": "zone-boundary point k = (0, 0.5, 1)", "conduction_bottom_at": "zone-boundary point k = (0, 0.5, 1)", "least_direct_gap_eV": 5.75, "band_gap_with_spin_orbit_eV": 5.56, "least_direct_gap_with_spin_orbit_eV": 5.56}, "ground_state": {"method": "r²SCAN", "program": "dft", "energy_above_hull_meV_per_atom": 12, "band_gap_eV": 5.04, "band_gap_with_spin_orbit_eV": 4.83, "magnetic_order": "none"}, "notes_on_the_results": {"notes": ["The valence bands are as high at a point near k = (0.2, 0.4, 1), to within 0.01 eV."]}, "run_times": {"this_property": ["HSE06 single point with band energies, 2 runs (10 atoms, 25 k-points): 7 s (bands at 1 k-point) and 12 s (bands at 4 k-points) on 16 vCPUs (Intel Xeon).", "HSE06+SOC single point with band energies (10 atoms, 25 k-points, bands at 1 k-point): 35 s on 16 vCPUs (Intel Xeon).", "Together these used 14 vCPU-minutes."]}}